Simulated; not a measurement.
{"formula": "Rb2Te5", "space_group": "C2/m", "property": "lattice thermal conductivity", "of": {"temperature_K": 600}, "method": {"name": "the phonons' Boltzmann equation with three-phonon, four-phonon and isotope scattering, and wave-like tunnelling between branches, on forces from r²SCAN+rVV10", "program": "The DFT code, phono3py 4.13 and FourPhonon 1.3, with our own scripts for the force constants", "known_error": "In our tests near 300 K, some in PBEsol, crystals that were too anharmonic for this method or had imaginary modes came out at 0.3 to 4 times the measured value."}, "notes": ["An element's sites are numbered in the order in which the structure lists them.", "Wavevectors q are in the reciprocal axes of the conventional cell.", "The values leave out spin–orbit coupling."], "caution": "Some of these results are doubtful; see the notes after them.", "values": {"conductivity_W_per_m_K": null}, "structure": {"cell": {"a": 11.613, "b": 9.101, "c": 5.776, "beta": 116.96}, "sites": [["Rb", "4i", 0.3169, 0, 0.6438], ["Te", "2a", 0, 0, 0], ["Te", "8j", 0.093, 0.2415, 0.7596]], "relaxed_in": "r²SCAN+rVV10", "starting_structure": "a calculated one from the Materials Project"}, "ground_state": {"method": "r²SCAN+rVV10", "program": "dft", "energy_above_hull_meV_per_atom": 0, "magnetic_order": "none"}, "notes_on_the_results": {"notes": ["The conductivity isn't settled, since in displacements as large as thermal motion's at 600 K the cubic forces are 38.5% of the harmonic ones, and we trust force constants of the lattice at rest only up to 30%. The fitted force constants give no imaginary phonon.", "Its phonons' widths are on average 10.0% of their frequencies, where we trust this perturbation theory only up to 8%. Without four-phonon scattering, whose calculated rates are unsure once they are so high, the mean width would be 6.6%. The solution itself came to 0.41 W/(m K), as a mean over directions. That and the figures below may be far off, and count as no values. In our tests, crystals that were too anharmonic mostly came out at 0.4 to 0.9 times their measured conductivities, but CuI at 4 times. The force constants were fitted to the forces in 206 randomly displaced supercells, with Born charges found by perturbation theory with r²SCAN.", "By direction, the solution came to 0.45 W/(m K) along a, 0.36 along b and 0.48 along c, and its principal values are 0.36, 0.37 and 0.50. The lowest lies along b.", "The heat capacity is 1.06 MJ/(m³ K). In displacements as large as classical thermal motion's, the cubic forces are 39% of the harmonic ones. The strongest bonds set that figure, which says little of a loosely held atom. Over all the modes, most of which carry little heat, the phonons' widths are on average 10.0% of their frequencies, and would be 6.6% without four-phonon scattering. Four-phonon collisions make 21% of the scattering of those that carry the heat.", "Half of the heat is carried by phonons below 27 cm⁻¹, and nine tenths below 84, in a spectrum that reaches 170 and whose widest gap runs from 130 to 145. Half is carried by free paths of over 3.6 nm, in modes that hold 2.5% of the heat capacity. Half is carried by phonons that are faster than 1.3 km/s, and half by those that live longer than 2.7 ps. These medians follow whichever modes still carry the heat, so more scattering can raise them.", "By frequency, in steps of 20 cm⁻¹ from zero, the shares of the heat are 34, 36, 12, 7, 5 and 4%, with 3% above 120. By branch, counted from the lowest at each wavevector, the first 6 carry 25, 24, 21, 4, 3 and 2%, and the other 15 together 22%.", "These are the 8 modes with the largest shares of the heat on this mesh of 1,638 wavevectors, each with its number of equivalent wavevectors, its frequency, speed and lifetime, and their joint share: branch 3 at q = (0, 1/9, 0), ×2, 10 cm⁻¹, 2.4 km/s, 38 ps, 2.4%; branch 2 at q = (1/7, 0, 0), ×2, 8 cm⁻¹, 2.2 km/s, 28 ps, 1.6%; branch 3 at q = (1/7, 0, −1/13), ×2, 14 cm⁻¹, 2.8 km/s, 14 ps, 1.4%; branch 2 at q = (1/7, 1/9, −1/13), ×4, 9 cm⁻¹, 1.4 km/s, 30 ps, 1.3%; branch 1 at q = (0, 1/9, 1/13), ×4, 8 cm⁻¹, 1.5 km/s, 26 ps, 1.2%; branch 1 at q = (1/7, 1/9, 0), ×4, 7 cm⁻¹, 1.3 km/s, 27 ps, 0.9%; branch 2 at q = (0, 0, 1/13), ×2, 7 cm⁻¹, 2.1 km/s, 17 ps, 0.9%; branch 3 at q = (1/7, 1/9, 0), ×4, 15 cm⁻¹, 2.5 km/s, 7.0 ps, 0.9%. The modes nearest Γ also stand for the longer waves that the mesh misses, so their shares, and those of the lowest frequencies, depend on the mesh. The four-phonon rates are sampled at random, so the lifetime and share of a mode that is scattered mostly that way can be far off.", "It would be 22% higher without four-phonon scattering, the same with one isotope of each element, and the same by relaxation times, which treat every collision as resisting the flow. Tunnelling between modes gives 30% of it, or 0.12 W/(m K), which is left out of the shares of the heat above. Our own correction for the longest sound waves, which phono3py's mesh samples poorly, gives 6% of the conductivity. In grains of 100 nm, whose walls scatter every phonon, it is 0.38 W/(m K), or 93% as much. That includes 0.12 W/(m K) of tunnelling, which was calculated again with the walls' scattering added to the modes' widths. Of the heat in those grains, tunnelling aside, half is carried below 29 cm⁻¹ and nine tenths below 87, and the lowest three branches carry 67%. With tunnelling, the conductivity within such a grain is 0.42 W/(m K) along a, 0.33 along b and 0.45 along c. Tunnelling isn't calculated again for the mean values without four-phonon scattering and with one isotope of each element, but is held at 0.12 W/(m K).", "By the fitted force constants, the lowest optical mode at Γ is 47 cm⁻¹, with 65% of its kinetic energy on Te (65% on Te2) and 35% on Rb; and the lowest mode of the waves that double the cell, at q = (1/2, 1/2, 0), is 24 cm⁻¹, with 87% of its kinetic energy on Te (66% on Te2 and 21% on Te1) and 13% on Rb. Under 40 cm⁻¹ the fit can be off by tens of cm⁻¹, and can hide a weak instability. A mode can be low because its atoms are heavy, so these shares needn't show which atom is held most loosely.", "At 600 K its phonons are strongly damped. Heat then also shifts their frequencies, which is left out, and can change the value by a third or more.", "A separate calculation of its harmonic spectrum, by frozen waves, found no imaginary mode at its own wavevectors.", "The remaining notes are on the crystal's structure and ground state.", "In r²SCAN+rVV10, a gap as narrow as this crystal's is often half the real one, or less."]}, "run_times": {"this_property": ["Drawing of randomly displaced supercells: 2 s on 4 vCPUs (AMD EPYC).", "r²SCAN+rVV10 single point, 190 runs: from 8 s (35 atoms, 6 k-points) to 20 s (28 atoms, 12 k-points) on 16 vCPUs (AMD EPYC), summing to 38 min.", "r²SCAN+rVV10 single point, 20 runs (21 atoms): from 12 s (6 k-points) to 32 s (9 k-points) on 4 vCPUs (AMD EPYC), summing to 7.2 min.", "r²SCAN DFPT permittivity and Born charges with their ground state (7 atoms, 147 k-points, further k-points of its own for the field's response): 82 s on 16 vCPUs (AMD EPYC).", "phono3py and FourPhonon, phonon Boltzmann transport with three-phonon scattering and randomly sampled four-phonon processes, after a fit of force constants to given forces (7 atoms, 1,638 three-phonon q-points): 6.8 min on 16 vCPUs (AMD EPYC).", "Together these used 13 vCPU-hours."]}}